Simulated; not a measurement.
{"title": "S in place of As, by its depth in GaAs(111)B-2×2", "sort": "surface segregation", "process": "epitaxy on GaAs from the vapour, or its doping, pretreatment or contamination", "equation": "S (deep) + As (shallow) → S (shallow) + As (deep)", "surface": "GaAs(111)B-2×2: one As trimer and one rest atom in each 2×2 unit. It is clean.", "series": [{"series": "surface segregation, as the dopant changes (its sublattice: anion sites; crystal: GaAs; face: (111)B-2×2; cover: none)", "what_changes": "the dopant", "here": "S"}, {"series": "surface segregation, as the face changes (dopant: S; its sublattice: anion sites; crystal: GaAs; cover: none)", "what_changes": "the face", "here": "(111)B-2×2"}], "method": {"slab": "The slab has 10 atomic layers, and was built at the bulk's r²SCAN+rVV10 lattice constants. Its lowest two layers are held, as is the underside's ending of H on three dangling bonds in four and AsH₃ on the fourth. The top's reconstruction and cover were chosen, and weren't tested against others. The dopant was relaxed from the lattice's sites, and from those with four neighbours in the lattice also with one bond stretched. No other form, such as an interstitial, was searched for. For this record DFT relaxed all but the 45 held atoms of the slab's 150 (Ga₆₀As₇₁H₁₈S), in a periodic cell of 13.83 by 13.83 Å at 60° (1.66 nm²) that is 32.5 Å high.", "dft": "Plane-wave PAW DFT in our DFT code, with a cutoff of 510 eV (around which the plane waves fade out), a 2×2 mesh of k-points shifted from Γ by 0.5 and 0.5 of a step, Gaussian smearing of 0.02 eV and a dipole correction. Structures were converged on r²SCAN+rVV10's own forces, to 0.03 eV/Å unless a doubt says otherwise, by our optimiser, in which a learned potential only chooses the next point. Each energy is then a single point with a search for lower electronic states, magnetic ones included. The values in HSE06-D3(BJ), rev-vdW-DF2 and RPBE are such single points on r²SCAN+rVV10's structures, and not those methods' own minima or saddles. RPBE has no dispersion term, so can put a state that dispersion binds, as it does a large adsorbed molecule, far too high. The values on a finer k-mesh are single points on the same structures.", "search": "Each slab was relaxed by DFT from the built lattice, with no search for rebuilt forms, so a lower form may exist."}, "known_errors": ["This sort of step missed our check against measurements. Against 6 measured segregation enthalpies on Si(001) and Ge(001), r²SCAN+rVV10 was off by 0.29 eV on average (53% of their mean size), and too low in 4. On the same structures the error was 0.30 eV (53%) in HSE06-D3(BJ), 0.26 eV (47%) in rev-vdW-DF2, 0.28 eV (51%) in RPBE. Of 9 differences over 0.3 eV between those cases, r²SCAN+rVV10 had the right sign in 8, and was off by 0.39 eV (72%) on average. The references are all one laboratory's, from growth that may not have reached equilibrium, and no compound was checked.", "On our structures, mostly of non-metals, VASP's single points repeated 133 of r²SCAN+rVV10's barriers to 0.008 eV on average (1% of their mean size), and 159 reaction energies to 0.012 eV (1%). A finer k-mesh moved such values by under 0.01 eV on average (under 1%), and by 0.17 eV at most.", "Segregation energies can depend more on the k-mesh than that average, where the dopant gives a carrier. A dopant can also give its carrier to the surface's own states, and its energy then needn't have levelled off by the deep reference's layer.", "Energies are electronic ones, extrapolated to no smearing, with no zero-point, thermal or entropy terms and no spin–orbit coupling. They hold for this slab and coverage, and the slab's size wasn't varied for this case."], "doubts": ["Some of these results are doubtful; see the notes after them."], "values": [{"quantity": "segregation energy to an adatom's place", "definition": "The neutral slab's energy with the S atom there, less that with it in the fifth atomic layer, so it's negative where the shallower site is favoured. There is one S atom to 166 Å² of the face, so neither state is the dilute bulk's. Where a layer has several such sites, the lowest counts.", "eV": {"r²SCAN+rVV10": -0.01, "HSE06-D3(BJ)": -0.2, "rev-vdW-DF2": 0.37, "RPBE": 0.39, "r²SCAN+rVV10 on a finer k-mesh": 0.05}, "agreement": "The slab's 3 methods with dispersion disagree on the sign, and span 0.57 eV."}, {"quantity": "segregation energy to the top atomic layer (a site that bears an adatom)", "definition": "As for the value before, at this site.", "eV": {"r²SCAN+rVV10": -0.59, "HSE06-D3(BJ)": -0.75, "rev-vdW-DF2": -0.23, "RPBE": -0.31, "r²SCAN+rVV10 on a finer k-mesh": -0.54}, "agreement": "The slab's 3 methods with dispersion agree on the sign, and span 0.52 eV, or 88% of r²SCAN+rVV10's value. RPBE, without dispersion, has the same sign as r²SCAN+rVV10."}, {"quantity": "segregation energy to the top atomic layer (a threefold site)", "definition": "As for the value before, at this site.", "eV": {"r²SCAN+rVV10": -0.53, "HSE06-D3(BJ)": -0.57, "rev-vdW-DF2": -0.39, "RPBE": -0.47, "r²SCAN+rVV10 on a finer k-mesh": -0.49}, "agreement": "The slab's 3 methods with dispersion agree on the sign, and span 0.18 eV, or 34% of r²SCAN+rVV10's value. RPBE, without dispersion, has the same sign as r²SCAN+rVV10."}, {"quantity": "segregation energy to the third atomic layer", "definition": "As for the value before, at this site.", "eV": {"r²SCAN+rVV10": -0.2, "HSE06-D3(BJ)": -0.26, "rev-vdW-DF2": -0.05, "RPBE": -0.08, "r²SCAN+rVV10 on a finer k-mesh": -0.15}, "agreement": "The slab's 3 methods with dispersion agree on the sign, and span 0.21 eV, or 105% of r²SCAN+rVV10's value. RPBE, without dispersion, has the same sign as r²SCAN+rVV10."}], "notes": ["In HSE06-D3(BJ) the total moment of the state “S in the top atomic layer (a threefold site)” and the state “S in the fifth atomic layer” doesn't fit the number of electrons, since levels are partly filled over the k-points. A state with a gap may lie lower in that method.", "RPBE's values are less sure, since the program warned of the state “S in the third atomic layer” (unconfirmed state)."], "states": {"about": "All of these are r²SCAN+rVV10's, unless a key names another method. An atom's number is its place in the cell, and a bonded neighbour is any atom within about 1.3 times the sum of the covalent radii, which at a saddle can be a mere contact. Bader's charges are left out where their basins were doubtful, and on a slab with covalent bonds between like atoms, where their signs can mislead. Löwdin's are on another scale, and are too positive by the electrons that their orbitals miss, as their mean shows. Atoms' moments are Hirshfeld's. A slab's gap and edges are those of the whole thin slab at its k-points, surface states and underside included, so they aren't the material's own. Those points omit Γ, so they can overstate even the slab's gap, and serve only to compare states. The dipole is the whole cell's, and is positive where its positive end is on top.", "each": [{"state": "S in an adatom's place", "formula": "Ga₆₀As₇₁H₁₈S", "forms_relaxed_by_dft": 1, "bonded_neighbours_Å": {"S147": "As146 2.26, As145 2.26"}, "loewdin_charges_e": {"S147": -0.1, "mean of all atoms": 0.03}, "moments_muB": {"cell": 1.0, "As7": 0.5, "S147": 0.12}, "gap_eV": {"r²SCAN+rVV10": 0.7, "HSE06-D3(BJ)": 1.1}, "band_edges_from_the_vacuum_eV": {"r²SCAN+rVV10": {"highest_filled": -5.11, "lowest_empty": -4.42}, "HSE06-D3(BJ)": {"highest_filled": -5.33, "lowest_empty": -4.23}}, "dipole_e_Å": -1.51, "positions_Å": "As145 8.75 2.33 25.07; As146 10.89 3.57 25.07; S147 8.88 4.57 25.36"}, {"state": "S in the top atomic layer (a site that bears an adatom)", "formula": "Ga₆₀As₇₁H₁₈S", "forms_relaxed_by_dft": 2, "bonded_neighbours_Å": {"S7": "Ga18 2.36, Ga19 2.41, Ga21 2.41"}, "loewdin_charges_e": {"S7": -0.18, "mean of all atoms": 0.03}, "moments_muB": {"cell": 1.0, "As147": 0.65}, "gap_eV": {"r²SCAN+rVV10": 1.02, "HSE06-D3(BJ)": 1.44}, "band_edges_from_the_vacuum_eV": {"r²SCAN+rVV10": {"highest_filled": -5.16, "lowest_empty": -4.14}, "HSE06-D3(BJ)": {"highest_filled": -5.37, "lowest_empty": -3.93}}, "dipole_e_Å": -1.58, "positions_Å": "S7 8.06 6.00 22.68; Ga18 9.17 4.09 21.84; Ga19 5.74 5.86 22.06; Ga21 9.35 7.95 22.05"}, {"state": "S in the top atomic layer (a threefold site)", "formula": "Ga₆₀As₇₁H₁₈S", "forms_relaxed_by_dft": 1, "bonded_neighbours_Å": {"S5": "Ga15 2.36, Ga19 2.36, Ga17 2.37"}, "loewdin_charges_e": {"S5": -0.17, "mean of all atoms": 0.03}, "gap_eV": {"r²SCAN+rVV10": 0.0, "HSE06-D3(BJ)": 0.0}, "dipole_e_Å": -1.43, "positions_Å": "S5 4.60 4.00 22.90; Ga15 5.71 2.09 22.07; Ga17 2.39 4.00 22.07; Ga19 5.72 5.92 22.07"}, {"state": "S in the third atomic layer", "formula": "Ga₆₀As₇₁H₁₈S", "forms_relaxed_by_dft": 4, "bonded_neighbours_Å": {"S30": "Ga18 2.39, Ga40 2.46, Ga44 2.46, Ga41 2.46"}, "loewdin_charges_e": {"S30": -0.08, "mean of all atoms": 0.03}, "moments_muB": {"cell": 1.0}, "gap_eV": {"r²SCAN+rVV10": 0.22, "HSE06-D3(BJ)": 0.4}, "band_edges_from_the_vacuum_eV": {"r²SCAN+rVV10": {"highest_filled": -4.06, "lowest_empty": -3.84}, "HSE06-D3(BJ)": {"highest_filled": -4.05, "lowest_empty": -3.65}}, "dipole_e_Å": -1.77, "positions_Å": "Ga18 9.22 4.00 21.78; S30 9.22 3.99 19.39; Ga40 10.41 1.94 18.74; Ga41 6.85 3.99 18.74; Ga44 10.41 6.05 18.74"}, {"state": "S in the fifth atomic layer", "formula": "Ga₆₀As₇₁H₁₈S", "forms_relaxed_by_dft": 4, "bonded_neighbours_Å": {"S53": "Ga65 2.45, Ga67 2.47, Ga64 2.47, Ga41 2.48"}, "loewdin_charges_e": {"S53": -0.09, "mean of all atoms": 0.03}, "gap_eV": {"r²SCAN+rVV10": 0.0, "HSE06-D3(BJ)": 0.0}, "dipole_e_Å": -1.71, "positions_Å": "Ga41 6.85 4.00 18.76; S53 6.90 4.00 16.28; Ga64 8.08 1.97 15.50; Ga65 4.59 4.00 15.45; Ga67 8.07 6.03 15.51"}]}, "notes_on_the_results": {"doubts": ["As DFT relaxed the state “S in an adatom's place”, As7–S147 parted.", "As DFT relaxed the state “S in the top atomic layer (a site that bears an adatom)”, S7–As147 parted.", "As DFT relaxed the state “S in the third atomic layer”, Ga18–S30 formed.", "The slab is bonded otherwise in the state “S in an adatom's place” than in “S in the fifth atomic layer” (As7–S147 parted), so the energy between them includes that rebuilding.", "The slab is bonded otherwise in the state “S in the top atomic layer (a site that bears an adatom)” than in “S in the fifth atomic layer” (S7–As147 parted), so the energy between them includes that rebuilding.", "The program warned of the electronic state or energy of the state “S in the third atomic layer” (unconfirmed state)."]}, "run_times": ["r²SCAN+rVV10 relaxation in our DFT code, with the learned potential PET-MAD choosing the steps, 12 runs (150 atoms): 433 to 2,206 s each on 32 vCPUs (AMD EPYC, Intel Xeon).", "r²SCAN+rVV10 single point in our DFT code, with a search for lower electronic states, 13 runs (150 atoms): 305 to 1,895 s each on 32 vCPUs (AMD EPYC, AMD EPYC 9755, Intel Xeon).", "rev-vdW-DF2 single point in our DFT code, with a search for lower electronic states, 5 runs (150 atoms): 260 to 780 s each on 32 vCPUs (AMD EPYC, Intel Xeon).", "RPBE single point in our DFT code, with a search for lower electronic states, 5 runs (150 atoms): 236 to 796 s each on 32 vCPUs (AMD EPYC, Intel Xeon).", "HSE06-D3(BJ) single point in our DFT code, with a search for lower electronic states, 5 runs (150 atoms): 57 to 66 s each on one H100.", "r²SCAN+rVV10 single point in our DFT code, with a search for lower electronic states, 4 runs (150 atoms): 793 to 1,194 s each on 60 vCPUs (AMD EPYC).", "a run of our DFT code that needed more memory (150 atoms): 624 s on 60 vCPUs (AMD EPYC)."]}